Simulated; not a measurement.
{"formula": "InTiVF6", "space_group": "C2/c", "property": "electric field gradients and quadrupole couplings", "method": {"name": "r²SCAN+U (U = 1.4 eV on Ti and 1 eV on V)", "program": "dft", "known_error": "In our tests on 74 crystals, none a known magnet or with a U, 83 quadrupole couplings lay typically 10% from the measured ones, but small ones can be far off, and in four salts with nearly degenerate d orbitals Fe's Mössbauer splittings were mostly 1.6 to 3 times too large."}, "notes": ["The gradients are for atoms at rest. Vzz is the tensor's principal value of largest size. A coupling is the size of eQVzz/h, for the isotope's tabulated quadrupole moment Q (Stone, IAEA, INDC(NDS)-0833, 2021). A site's number counts its element's sites in the structure's order.", "Spin–orbit coupling is left out, which can move the gradients at and beside In. In our tests it moved some heavy elements' by next to nothing, and Bi's in Bi₂Se₃ by over half.", "The gradients are those of the magnetic state, whose order, uneven filling of the orbitals or slight distortion can give a site a gradient or an asymmetry that the structure's symmetry forbids. Where it makes a site's atoms differ, the largest is given. An NQR line leaves out the hyperfine field of that order, which would split it.", "The remaining notes are on the crystal's structure and ground state.", "The crystal's structure is within 0.1 Å of space group P-31c.", "In our tests on five chlorides and bromides, the gap in r²SCAN with a U was up to 1.5 eV too narrow. We have tested no fluoride, whose gap may be several eV too narrow.", "r²SCAN+U can choose the wrong magnetic order, or give one to a crystal that really has none.", "With a U, an order of the d orbitals can distort a crystal far more than it really does."], "caution": "Some of these results are doubtful; see the notes after them.", "structure": {"cell": {"a": 5.479, "b": 9.568, "c": 11.656, "beta": 90.37}, "sites": [["In", "4a", 0, 0, 0], ["Ti", "4e", 0, 0.3359, 0.25], ["V", "4e", 0, 0.6692, 0.25], ["F", "8f", 0.1275, 0.4949, 0.1596], ["F", "8f", 0.1704, 0.191, 0.1597], ["F", "8f", 0.1913, 0.1818, 0.6567]], "relaxed_in": "r²SCAN+U (U = 1.4 eV on Ti and 1 eV on V)", "starting_structure": "a calculated one from the Alexandria database"}, "values": {"sites": {"In": {"Vzz_1e21_V_per_m2": -2.23, "asymmetry": 0.44, "Vzz_axis": "at 38° to its shortest bond (to F)", "isotope": "115In", "quadrupole_coupling_size_MHz": 41.6, "highest_NQR_line_MHz": 6.83}, "Ti": {"Vzz_1e21_V_per_m2": 8.05, "asymmetry": 0.28, "isotope": "49Ti", "quadrupole_coupling_size_MHz": 48.1, "highest_NQR_line_MHz": 10.2}, "V": {"Vzz_1e21_V_per_m2": 1.28, "asymmetry": 0.21, "isotope": "51V", "quadrupole_coupling_size_MHz": 1.6, "highest_NQR_line_MHz": 0.342}, "F1": {"Vzz_1e21_V_per_m2": -4.77, "asymmetry": 0.55}, "F2": {"Vzz_1e21_V_per_m2": -3.83, "asymmetry": 0.88}, "F3": {"Vzz_1e21_V_per_m2": -4.97, "asymmetry": 0.52}}}, "ground_state": {"method": "r²SCAN+U", "program": "dft", "energy_above_hull_meV_per_atom": 75, "magnetic_order": "antiferromagnetic"}, "notes_on_the_results": {"notes": ["By Löwdin's projections, In's p orbital along the axis of Vzz holds 0.18 electrons, and the two across it 0.14 each on average. These counts move charge from anions to cations, so they compare only between sites with like neighbours, and to about 0.03 electron. In our tests an imbalance of under 0.2 electron followed the gradient poorly.", "Where the asymmetry is near 1, Vzz's sign and axis say little.", "The remaining notes are on the crystal's structure and ground state.", "The crystal's relaxation began in space group P-31c with 18 atoms in the primitive cell, and didn't keep that symmetry.", "The electrons with a U may settle in several states, and this is the lowest that a search found in this cell."]}, "run_times": {"this_property": ["r²SCAN+U single point with electric field gradients (36 atoms, 64 k-points, spin-polarised): 32 s on 16 vCPUs (AMD EPYC).", "r²SCAN+U single point (36 atoms, 64 k-points, spin-polarised): 60 s on 16 vCPUs (AMD EPYC).", "Together these used 25 vCPU-minutes."]}}